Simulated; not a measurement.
{"formula": "La3Ir2B2N3", "space_group": "I4/mmm", "property": "optical response and colour of a metal", "method": {"name": "r²SCAN", "program": "dft", "known_error": "In our tests on 21 metals, its reflectance near 633 nm missed the measured one by 4 percentage points in the median, but by 19 to 28 in copper, TiN and AuAl₂, and in an earlier test by 38 in VN."}, "notes": ["The spectrum is that of independent particles, without local fields or spin–orbit coupling. The free electrons' damping isn't calculated, but taken as 0.1 eV. The transitions between bands are smeared by 0.1 eV, and their lifetimes, which would smooth peaks and dips, are left out.", "A reflectance is a flat surface's at normal incidence, and the colour is that of its mirror reflection in daylight. They and ε are means over polarisations. The film is free-standing and has that mean ε, and the sunlight is AM1.5G. The sphere is far smaller than the wavelength, and a value for a range is a mean over photon energy.", "r²SCAN misplaces the f levels of La, so the transitions from or to them are unreliable.", "The lowest plasmon is taken as the first energy at which ε₁ rises through zero with an ε₂ under 2, or under 5 if that zero is sharp. The strongest peak of energy loss can lie far higher. Over 8 eV ε₁ often grazes zero, so the plasmon can be many eV wide, and another zero could have counted. Its energy hasn't been tested against measurement."], "values": {"unscreened_plasma_energy_of_free_electrons_eV": 3.23, "least_unscreened_plasma_energy_over_polarisations_eV": 2.52, "polarisation_of_plasmon_and_onset": "across c", "lowest_plasmon_eV": 11.83, "interband_onset_eV": null, "reflectance_percent": {"450 nm": 35, "550 nm": 34, "633 nm": 38, "650 nm": 38}, "permittivity_at_633_nm": {"ε1": 7.9, "ε2": 9.9}, "interband_ε2": {"0.5 eV": 4.4, "0.75 eV": 3.9, "1 eV": 7.6, "1.25 eV": 7.3, "1.5 eV": 6.5, "2 eV": 9.3, "3 eV": 11, "5 eV": 7.4}, "colour_CIELAB": {"L*": 66, "a*": 2, "b*": 0, "C*": 2}, "sunlight_absorbed_by_an_opaque_piece_percent": 62, "daylight_through_a_10_nm_film_percent": 42, "width_of_hyperbolic_range_eV": 0.0, "absorption_of_a_small_sphere_in_water_um2_per_um3": {"400 to 700 nm": 13, "700 to 1350 nm": 7.1}, "mean_interband_ε2_from_800_to_2500_nm": 6.0}, "structure": {"cell": {"a": 3.851, "c": 20.398}, "sites": [["La", "2a", 0, 0, 0], ["La", "4e", 0, 0, 0.374], ["Ir", "4d", 0, 0.5, 0.25], ["B", "4e", 0, 0, 0.1959], ["N", "2b", 0, 0, 0.5], ["N", "4e", 0, 0, 0.1229]], "relaxed_in": "r²SCAN", "starting_structure": "a calculated one from the Alexandria database"}, "ground_state": {"method": "r²SCAN", "program": "dft", "energy_above_hull_meV_per_atom": 0, "magnetic_order": "none"}, "notes_on_the_results": {"notes": ["The free electrons' plasma energy is 3.23 eV (3.5 across c and 2.5 along c). The plasmon is given for light polarised across c, where the crystal conducts best. That polarisation's ε₁ first rises through zero at 0.93 eV, but with an ε₂ of 12 that is too damped to count as a plasmon. The lowest zero that is sharp, or has little loss, is the plasmon at 11.83 eV. By axis, the lowest plasmons are: none under 8 eV (a zero at 0.93 eV is too damped) across c and 0.68 eV along c.", "Up to 8 eV, the mean ε₂ of the transitions between bands has local peaks of 11 at 3.0 eV and 8.3 at 4.8 eV. For light polarised across c, the ε₂ of the transitions between bands is already over 1 at 0.3 eV, the lowest energy that is looked at, so no onset is given. A clear window, in which it stays under 1 just above the plasmon, is looked for only where the plasmon lies under 5 eV.", "At 633 nm, depending on the polarisation, it reflects 37% across c and 40% along c, a contrast of 3 points.", "Between 0.5 and 5 eV, a small sphere of it in water absorbs with its most prominent peak at 0.63 eV, where its cross-section for each volume is 7.8 μm² per μm³ and ε is −2.8 + 3.3i for the polarisation that absorbs most. By 5 eV that cross-section has risen further, to 43. The sphere's plasmon needs ε₁ near −3.5 and a small ε₂.", "From 3.56 eV to 4.27 eV, ε₁ is negative for one polarisation and positive for another, and that is the widest of several such stretches. But to count as hyperbolic it has to be larger in size than ε₂ in both, and no such range is 0.05 eV wide. Within that stretch it comes nearest at 3.76 eV, where ε is 4.3 + 6.4i across c and −1.9 + 11i along c."]}, "run_times": {"this_property": ["r²SCAN single point with independent-particle optics (10 atoms, 512 k-points, 93 empty bands): 33 min on 4 vCPUs (AMD EPYC)."]}}